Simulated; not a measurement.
{"formula": "Sn2B2O5", "space_group": "P1", "property": "refractive index and optical absorption", "method": {"name": "r²SCAN by independent particles, moved to HSE06's gap, without excitons, local fields, phonons or spin–orbit coupling", "program": "dft", "known_error": "In our tests on 54 crystals with direct gaps over 1.2 eV, it missed the refractive index measured below the gap by 3% on average, while Abbe numbers were about a quarter too high, and absorption near the edge was often only half the measured."}, "notes": ["The onsets share the error of HSE06's gap. In our tests on 31 oxides and halides of Zn, Cd, Ga, In, Ge, Sn or Sb, HSE06's gap was nearly always narrower than the measured one, by 0.55 eV on average.", "Coordinates of k are in the reciprocal axes of the conventional cell.", "The remaining notes are on the crystal's structure and ground state.", "The gap in r²SCAN is typically 20 to 30% too narrow, by our tests."], "values": {"refractive_index_at_long_wavelengths": 2.06, "electronic_permittivity": 4.25, "refractive_index_at_589_nm": 2.14, "refractive_index_at_589_nm_by_polarisation": {"at 30° from b": 2.13, "at 47° from c": 2.14, "at 47° from a": 2.16}, "birefringence_at_long_wavelengths": 0.021, "birefringence_at_589_nm": 0.026, "abbe_number": 17, "onset_of_direct_absorption_at_1_per_μm_eV": 3.43, "onset_above_band_gap_eV": 0.24, "onset_of_direct_absorption_at_10_per_μm_eV": 4.05, "direct_absorption_at_589_nm_per_μm": 0, "efficiency_of_an_ideal_solar_cell_0.5_μm_thick_by_direct_absorption_percent": 1.7}, "structure": {"cell": {"a": 6.851, "b": 7.158, "c": 7.808, "alpha": 76.76, "beta": 77.17, "gamma": 72.99}, "sites": [["Sn", "1a", 0, 0, 0], ["Sn", "1a", 0.003, 0.0504, 0.5154], ["Sn", "1a", 0.1807, 0.5266, 0.3263], ["Sn", "1a", 0.5665, 0.9472, 0.8605], ["Sn", "1a", 0.6698, 0.468, 0.648], ["Sn", "1a", 0.7456, 0.4684, 0.179], ["B", "1a", 0.0379, 0.6313, 0.7962], ["B", "1a", 0.1864, 0.2974, 0.6969], ["B", "1a", 0.1968, 0.3375, 1.0013], ["B", "1a", 0.4974, 0.8446, 0.3984], ["B", "1a", 0.5226, 0.1455, 0.1619], ["B", "1a", 0.533, 0.1466, 0.4837], ["O", "1a", 0.0143, 0.259, 0.0804], ["O", "1a", 0.0453, 0.1679, 0.7296], ["O", "1a", 0.0676, 0.5101, 0.6732], ["O", "1a", 0.1181, 0.5547, 0.9507], ["O", "1a", 0.3061, 0.2517, 0.8409], ["O", "1a", 0.3227, 0.2792, 0.521], ["O", "1a", 0.3335, 0.3052, 0.1322], ["O", "1a", 0.4745, 0.9525, 0.2322], ["O", "1a", 0.5006, 0.6479, 0.4407], ["O", "1a", 0.5268, 0.9387, 0.5238], ["O", "1a", 0.6173, 0.2021, 0.2935], ["O", "1a", 0.6654, 0.1646, 0.6024], ["O", "1a", 0.6719, 0.1241, 0.9962], ["O", "1a", 0.903, 0.4072, 0.4052], ["O", "1a", 0.9259, 0.8256, 0.7657]], "relaxed_in": "r²SCAN", "starting_structure": "a guess, made by putting other elements into another crystal's structure, and relaxing or resizing it with learned potentials"}, "ground_state": {"method": "r²SCAN", "program": "dft", "energy_above_hull_meV_per_atom": 31, "magnetic_order": "none"}, "notes_on_the_results": {"notes": ["Every transition is moved up by 0.56 eV, which makes the least direct gap 3.19 eV, as in HSE06. That is also its band gap, to within 0.02 eV.", "The transition across r²SCAN's least direct gap, at the zone-boundary point k = (0, 0.5, 0), is weak: its Kane energy 2|p|²/m is 0.07 eV, as a mean over polarisations. The first transition at that point whose mean Kane energy is 1 eV or more lies 1.85 eV higher.", "Some polarisation reaches 1 per μm at 3.29 eV, and at 3.61 eV all of them do, a spread of 0.33 eV. The first polarisation lies at 48° from c and the last at 41° from b, 78° apart.", "Up to 10 eV, the mean ε₂, smoothed by 0.1 eV, has a peak of 5.5 at 5.5 eV.", "Sunlight (AM1.5G) offers 1.1 mA/cm² above the band gap of 3.18 eV, of which a film 500 nm thick on a mirror, with no reflection at its front, absorbs 0.7. With only the radiative loss of a perfect absorber with that gap, a film's efficiency would be 1.7%."]}, "run_times": {"this_property": ["HSE06 single point with band energies (27 atoms, 36 k-points, bands at 9 k-points): 96 s on 16 vCPUs (AMD EPYC).", "r²SCAN single point with independent-particle optics, 2 runs (27 atoms, 48 k-points): 25 s (1 k-point for the optics, 42 empty bands) and 5.0 min (78 empty bands, k·p interpolation between the k-points) on 16 vCPUs (AMD EPYC).", "Together these used 1.9 vCPU-hours."]}}